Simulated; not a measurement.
{"formula": "Gd2RuPt", "space_group": "P4/mmm", "property": "electric field gradients and quadrupole couplings", "method": {"name": "r²SCAN", "program": "dft", "known_error": "These runs use the DFT code's usual PAW data, as the ground state did."}, "notes": ["The gradients are for atoms at rest. Vzz is the tensor's principal value of largest size. A coupling is the size of eQVzz/h, for the isotope's tabulated quadrupole moment Q (Stone, IAEA, INDC(NDS)-0833, 2021).", "Spin–orbit coupling is left out, which can move the gradients at and beside Gd and Pt. In our tests it moved some heavy elements' by next to nothing, and Bi's in Bi₂Se₃ by over half.", "The gradient at Gd is less sure than the known error says: in our tests on three metals, Gd's was 0.4 to 1.6 times the measured one.", "We haven't compared a gradient at Pt with measurement, so the known error doesn't cover it.", "The gradients are those of the magnetic state, whose order, uneven filling of the orbitals or slight distortion can give a site a gradient or an asymmetry that the structure's symmetry forbids. Where it makes a site's atoms differ, the largest is given. An NQR line leaves out the hyperfine field of that order, which would split it.", "The remaining notes are on the crystal's structure and ground state.", "r²SCAN can give a metal moments that are too large, or that the real one lacks, and can choose the wrong order."], "caution": "Some of these results are doubtful; see the notes after them.", "structure": {"cell": {"a": 3.477, "c": 6.889}, "sites": [["Gd", "2g", 0, 0, 0.244], ["Ru", "1c", 0.5, 0.5, 0], ["Pt", "1d", 0.5, 0.5, 0.5]], "relaxed_in": "r²SCAN", "starting_structure": "a calculated one from the Open Quantum Materials Database"}, "values": {"sites": {"Gd": {"Vzz_1e21_V_per_m2": 2.99, "asymmetry": 0.0, "isotope": "155Gd", "quadrupole_coupling_size_MHz": 91.9, "highest_NQR_line_MHz": 45.9}, "Ru": {"Vzz_1e21_V_per_m2": 3.36, "asymmetry": 0.0, "isotope": "101Ru", "quadrupole_coupling_size_MHz": 37.4, "highest_NQR_line_MHz": 11.2}, "Pt": {"Vzz_1e21_V_per_m2": -12.4, "asymmetry": 0.0, "Vzz_axis": "along c"}}}, "ground_state": {"method": "r²SCAN", "program": "dft", "energy_above_hull_meV_per_atom": 9, "magnetic_order": "ferrimagnetic"}, "notes_on_the_results": {"notes": ["By Löwdin's projections in the DFT code, Pt's d orbitals hold 9.04 electrons, and dxy + dx²−y² − (dxz + dyz)/2 − dz² is +0.05, with z along the axis of Vzz. These counts move charge from anions to cations, so they compare only between sites with like neighbours, and to about 0.03 electron. A positive imbalance makes Vzz more positive, but uneven p orbitals, which aren't counted, often outweigh it.", "The gradient at Pt is what is left of large parts that cancel.", "At Gd and Ru, a coarser mesh of k-points may change the gradient by up to a quarter, or by 0.04 × 10²¹ V/m² where it is small.", "The remaining notes are on the crystal's structure and ground state.", "Learned potentials relaxed some other structures of this formula and put them higher, and DFT didn't calculate them, so one may still be lower."]}, "run_times": {"this_property": ["r²SCAN single point with electric field gradients (4 atoms, 11,638 k-points, spin-polarised): 1.7 min on 16 vCPUs (Intel Xeon).", "r²SCAN single point with electric field gradients on a coarser k-mesh as a check (4 atoms, 4,624 k-points, spin-polarised): 1.7 min on 4 vCPUs (Intel Xeon).", "r²SCAN single point (4 atoms, 2,560 k-points, spin-polarised): 2.8 min on 4 vCPUs (Intel Xeon).", "Together these used 45 vCPU-minutes."]}}